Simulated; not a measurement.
{"formula": "Cs2(NH3)H2", "space_group": "Cm", "property": "band gap", "method": {"name": "HSE06, without phonons or spin–orbit coupling, but for the values that name the coupling", "program": "dft", "known_error": "In our tests on 150 semiconductors to which it gave 1 to 4 eV, HSE06 missed the measured gap by 0.3 eV on average, and was up to about 1 eV too narrow in ionic ones."}, "notes": ["HSE06's band edges were sought on its k-mesh, at points where the ground state's bands lie at or near their edges, and where its own levels pointed to a narrower gap. So a place that symmetry doesn't fix is usually taken from those bands, and is only rough.", "Coordinates of k are in the reciprocal axes of the conventional cell."], "structure": {"cell": {"a": 10.442, "b": 4.483, "c": 7.153, "beta": 96.34}, "sites": [["Cs", "2a", 0, 0, 0], ["Cs", "2a", 0.2964, 0, 0.3979], ["N", "2a", 0.555, 0, 0.6943], ["H", "2a", 0.0092, 0, 0.4407], ["H", "2a", 0.6345, 0, 0.7919], ["H", "2a", 0.7172, 0, 0.0789], ["H", "4b", 0.0562, 0.315, 0.6089]], "relaxed_in": "r²SCAN", "starting_structure": "a calculated one from the Alexandria database"}, "values": {"band_gap_eV": 3.91, "gap_type": "indirect", "valence_top_at": "zone-boundary point k = (1, 0, −0.5)", "conduction_bottom_at": "near k = (0.01, 0.33, 0)", "least_direct_gap_eV": 3.98, "least_direct_gap_at": "zone-boundary point k = (1, 0, −0.5)", "band_gap_with_spin_orbit_eV": 3.91}, "ground_state": {"method": "r²SCAN", "program": "dft", "energy_above_hull_meV_per_atom": 34, "band_gap_eV": 3.29, "magnetic_order": "none"}, "notes_on_the_results": {"notes": ["Spin–orbit coupling doesn't change the gap in r²SCAN on this structure, and so is taken not to change HSE06's.", "The remaining notes are on the crystal's structure and ground state.", "The crystal's relaxation began in space group P1 with 8 atoms in the primitive cell, and ended within 0.03 Å of the higher symmetry of space group Cm."]}, "run_times": {"this_property": ["HSE06 single point with band energies (8 atoms, 40 k-points, bands at 9 k-points): 6 s on 16 vCPUs (AMD EPYC).", "r²SCAN+SOC single point with band energies (8 atoms, 60 k-points, with a search for the band edges over many further k-points): 26 s on 16 vCPUs (Intel Xeon).", "Together these used 8.5 vCPU-minutes.", "Of these, the runs added for a study of the band edges with spin–orbit coupling (methods run: r²SCAN+SOC) used 6.9 vCPU-minutes.", "A calculation may also rest on runs that weren't added for it."]}}